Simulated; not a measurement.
{"material": "amorphous In₄₇Sn₂₈Al₁₈Zn₇ oxide", "family": "amorphous oxide semiconductors", "design": {"base": "In", "second": "Sn", "second_percent": 28, "third": "Al", "third_percent": 18, "fourth": "Zn", "fourth_percent": 7}, "nominal_atomic_percent": {"Al": 6.91, "In": 18.04, "O": 61.61, "Sn": 10.75, "Zn": 2.69}, "method": "One cell of this glass, which learned potentials quenched from the melt and DFT then relaxed. One cell's values scatter about the glass's. Springs kept the hot anions from pairing. So fast a quench leaves more disorder than a real glass has, and the composition may really crystallise or unmix. VASP then calculated the cells in r²SCAN+rVV10 at one k-point, without spin. A cell counts as relaxed if no force is over 0.15 eV/Å. A learned potential proposes how the ions follow a strain or a field, and directions in which it slides are pinned. That can leave one cell's modulus a fifth too high. The moduli are Voigt's averages, an upper bound. Neighbours are counted within 1.32 times the cation's usual distance to its three nearest anions, and their means are over the cations. The mean bond length averages each kind of bond's median. The formation energy is from the elements' crystals and molecules, whose runs had their own cutoff and k-meshes, with no correction. The electrons' responses are plain r²SCAN's. The spectrum is of independent electrons on a finer mesh, with the empty bands raised by HSE06's shift. Tauc's line is fitted where α is 30,000 to 200,000 per cm, and no gap is given where it ends well below the cells' lowest transitions. The index is at 633 nm, from ε∞ in a finite field, with that spectrum's dispersion.", "check_against_measurements": {"summary": "Against measurements on dense films and bulk glasses of oxides and oxynitrides, this method's mean error, and its root-mean-square error in a change, were: density 1% low and 5% (45 cases); Young's modulus 18% low and 21% (29 cases); index 1% high and 3% (34 cases); dielectric constant κ 3% low and 37% (76 cases); Tauc gap 13% low and 23% (31 cases, and 1 with no value). Over amorphous materials of all sorts, they were 1% high and 2% for 50 bond lengths, and 1% high and 13% for 53 coordination numbers. No formation energy or thermal conductivity was compared.", "properties": {"density": {"bar": "met", "least_change_taken_as_resolved": "12%"}, "Young's modulus": {"bar": "missed, with an error in a change of 21% (23% among films), against a bar of 11% and 64% for predicting no change", "least_change_taken_as_resolved": "26%"}, "refractive index": {"bar": "missed, with an error in a change of 4.1% among films, against a bar of 3.5% and 19% for predicting no change", "least_change_taken_as_resolved": "7%"}, "dielectric constant κ": {"bar": "missed, with an error in a change of 37% (45% among films), against a bar of 15% and 90% for predicting no change", "least_change_taken_as_resolved": "57%"}, "mean bond length": {"bar": "missed, with an error in a change of 2.7% among films, against a bar of 2% and 22% for predicting no change", "least_change_taken_as_resolved": "4%"}, "mean coordination number": {"bar": "missed, with an error in a change of 13% (15% among films), against a bar of 10% and 69% for predicting no change", "least_change_taken_as_resolved": "17%"}}}, "atoms_in_the_cell": {"Al": 7, "In": 17, "O": 61, "Sn": 11, "Zn": 3}, "density_g_per_cm3": 5.969, "youngs_modulus_gpa": 95.494, "mean_coordination": 5.263, "mean_bond_length_angstrom": 2.057, "formation_energy_ev_per_atom": -2.002, "bulk_modulus_gpa": 96.487, "shear_modulus_gpa": 35.764, "failures": [], "structure_from_the_learned_potential": {"cubic_cell_side_angstrom": 10.899, "positions_angstrom": {"Al": [[1.277, 10.343, 10.731], [2.017, 4.85, 1.587], [10.583, 5.582, 10.512], [10.544, 9.875, 7.8], [0.862, 7.395, 5.798], [9.029, 3.384, 4.929], [3.344, 6.903, 4.139]], "In": [[7.705, 0.619, 9.56], [3.859, 6.722, 10.546], [8.627, 4.395, 1.901], [8.597, 0.669, 2.35], [5.054, 4.498, 2.422], [3.184, 1.636, 3.225], [0.786, 4.583, 4.432], [5.433, 3.507, 8.895], [6.459, 1.91, 4.405], [7.319, 5.545, 6.288], [8.911, 8.123, 3.84], [2.332, 2.345, 9.603], [9.623, 8.762, 10.844], [4.433, 0.527, 6.48], [1.665, 4.717, 7.703], [4.101, 7.229, 7.348], [7.295, 5.965, 9.904]], "O": [[9.57, 2.409, 1.606], [5.636, 0.016, 4.905], [4.29, 0.074, 2.224], [2.328, 7.687, 0.883], [3.614, 5.379, 1.227], [4.419, 8.238, 3.627], [10.584, 7.214, 9.951], [9.132, 4.253, 6.492], [8.879, 9.761, 8.522], [9.629, 4.565, 3.685], [2.698, 0.949, 5.224], [2.402, 3.746, 5.815], [5.006, 8.065, 1.021], [1.963, 8.944, 3.159], [7.18, 3.898, 4.852], [0.599, 5.71, 6.185], [4.165, 1.371, 9.908], [7.278, 7.14, 4.712], [1.535, 3.685, 0.199], [2.509, 6.533, 8.65], [4.657, 2.876, 4.073], [10.876, 7.656, 4.288], [6.576, 2.272, 10.309], [1.945, 6.128, 3.262], [5.338, 5.445, 9.825], [8.357, 10.431, 0.522], [6.78, 5.081, 1.586], [5.245, 2.493, 6.783], [7.671, 7.909, 10.585], [6.223, 10.57, 8.236], [0.464, 5.672, 1.21], [5.473, 8.579, 6.481], [0.311, 9.593, 1.087], [6.746, 1.592, 2.279], [9.601, 7.642, 1.901], [4.388, 5.473, 4.225], [2.686, 7.366, 5.721], [3.198, 10.633, 7.841], [10.805, 2.722, 5.06], [0.235, 8.381, 7.076], [2.986, 10.025, 10.882], [3.378, 3.791, 8.564], [9.182, 1.716, 8.686], [0.599, 9.729, 9.262], [7.171, 9.318, 2.888], [5.849, 10.502, 10.848], [8.506, 1.655, 4.505], [1.661, 3.541, 2.777], [4.094, 2.749, 1.561], [5.188, 5.433, 6.868], [8.968, 4.952, 10.795], [7.405, 4.347, 8.444], [7.571, 7.004, 7.872], [1.355, 0.951, 2.578], [10.827, 4.714, 8.981], [0.967, 1.156, 10.683], [9.66, 10.241, 3.571], [7.969, 9.509, 5.709], [10.757, 0.182, 6.531], [0.994, 2.57, 7.936], [4.613, 8.238, 9.134]], "Sn": [[5.309, 1.407, 0.804], [4.371, 10.23, 9.385], [9.278, 3.609, 8.366], [0.729, 7.506, 2.208], [3.498, 9.142, 1.846], [1.151, 1.721, 6.186], [0.627, 2.338, 1.387], [7.266, 8.929, 7.531], [6.721, 9.018, 0.977], [4.371, 4.029, 5.705], [6.08, 8.896, 4.587]], "Zn": [[1.08, 7.806, 8.793], [0.563, 10.229, 3.057], [9.223, 0.079, 5.369]]}}, "structure_relaxed_by_dft": {"cubic_cell_side_angstrom": 10.872, "positions_angstrom": {"Al": [[1.261, 10.318, 10.732], [2.022, 4.855, 1.594], [10.565, 5.547, 10.484], [10.509, 9.857, 7.79], [0.861, 7.391, 5.785], [9.016, 3.373, 4.908], [3.332, 6.894, 4.127]], "In": [[7.678, 0.618, 9.534], [3.853, 6.705, 10.52], [8.61, 4.396, 1.898], [8.581, 0.66, 2.357], [5.06, 4.495, 2.419], [3.191, 1.625, 3.214], [0.787, 4.584, 4.419], [5.429, 3.5, 8.845], [6.442, 1.907, 4.414], [7.31, 5.54, 6.262], [8.885, 8.108, 3.822], [2.325, 2.338, 9.579], [9.596, 8.741, 10.8], [4.427, 0.494, 6.473], [1.663, 4.702, 7.682], [4.098, 7.19, 7.341], [7.27, 5.926, 9.918]], "O": [[9.55, 2.409, 1.62], [5.61, 0.013, 4.875], [4.292, 0.075, 2.206], [2.314, 7.67, 0.869], [3.621, 5.375, 1.233], [4.418, 8.214, 3.61], [10.538, 7.177, 9.914], [9.12, 4.242, 6.467], [8.844, 9.734, 8.509], [9.617, 4.56, 3.67], [2.704, 0.927, 5.206], [2.39, 3.72, 5.793], [4.998, 8.042, 1.014], [1.97, 8.907, 3.169], [7.173, 3.904, 4.812], [0.609, 5.705, 6.173], [4.153, 1.371, 9.89], [7.251, 7.12, 4.69], [1.534, 3.693, 0.192], [2.504, 6.51, 8.637], [4.649, 2.875, 4.055], [10.846, 7.632, 4.272], [6.569, 2.279, 10.279], [1.944, 6.115, 3.244], [5.312, 5.433, 9.77], [8.349, 10.414, 0.521], [6.77, 5.101, 1.55], [5.248, 2.468, 6.751], [7.643, 7.892, 10.535], [6.181, 10.56, 8.196], [0.459, 5.661, 1.211], [5.432, 8.565, 6.464], [0.306, 9.546, 1.113], [6.739, 1.605, 2.278], [9.547, 7.601, 1.884], [4.373, 5.465, 4.221], [2.681, 7.364, 5.712], [3.143, 10.639, 7.839], [10.788, 2.706, 5.034], [0.23, 8.369, 7.063], [2.97, 10.007, 10.864], [3.376, 3.769, 8.517], [9.129, 1.687, 8.591], [0.57, 9.697, 9.268], [7.155, 9.311, 2.882], [5.844, 10.476, 10.812], [8.486, 1.651, 4.509], [1.666, 3.534, 2.774], [4.08, 2.75, 1.547], [5.185, 5.409, 6.85], [8.956, 4.902, 10.76], [7.395, 4.334, 8.422], [7.53, 6.982, 7.857], [1.368, 0.933, 2.555], [10.808, 4.688, 8.953], [0.95, 1.157, 10.664], [9.637, 10.208, 3.586], [7.934, 9.48, 5.711], [10.742, 0.179, 6.517], [0.983, 2.549, 7.92], [4.598, 8.232, 9.111]], "Sn": [[5.308, 1.417, 0.8], [4.345, 10.215, 9.365], [9.26, 3.589, 8.334], [0.712, 7.498, 2.19], [3.492, 9.116, 1.844], [1.165, 1.711, 6.167], [0.633, 2.345, 1.393], [7.225, 8.902, 7.529], [6.711, 8.996, 0.974], [4.357, 4.012, 5.689], [6.063, 8.878, 4.577]], "Zn": [[1.076, 7.776, 8.777], [0.579, 10.206, 3.117], [9.186, 0.082, 5.388]]}}, "run_times": ["melt and quench on the learned potential PET-MAD-S 1.6 (with VASP's single points, to correct its pressure), 6 runs (99 to 104 atoms): 2,856 to 4,409 s each on 16 vCPUs (AMD EPYC, Intel Xeon).", "r²SCAN+rVV10 relaxation in VASP, 6 runs (99 to 104 atoms): 978 to 4,735 s each on 16 vCPUs (AMD EPYC).", "r²SCAN response to a field in VASP, 4 runs (99 to 104 atoms): 1,390 to 2,797 s each on 16 vCPUs (AMD EPYC, Intel Xeon).", "r²SCAN+rVV10 force constants in VASP, 4 runs (99 to 104 atoms): 1,415 to 2,017 s each on 16 vCPUs (AMD EPYC, Intel Xeon).", "r²SCAN+rVV10 elastic constants in VASP, 6 runs (99 to 104 atoms): 2,234 to 4,366 s each on 16 vCPUs (AMD EPYC, Intel Xeon).", "HSE06 levels in VASP, 4 runs (99 to 104 atoms): 311 to 611 s each on 16 vCPUs (AMD EPYC).", "r²SCAN optical spectrum in VASP, 4 runs (99 to 104 atoms): 1,412 to 1,972 s each on 16 vCPUs (AMD EPYC, Intel Xeon)."]}